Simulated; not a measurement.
{"formula": "HfCoRhCu", "space_group": "Pmmm", "property": "magnetocrystalline anisotropy and orbital moments", "method": {"name": "r²SCAN with spin–orbit coupling, in the projected form, by second variation, summed by tetrahedra", "program": "dft", "known_error": "On 20 ferromagnetic metals in our tests, given their measured structures and orders, it had the measured easy direction for 16 and the anisotropy constant within a factor of two for 10, but another order can reverse its sign. r²SCAN has no unique form for spins that can tilt. On 60 random magnets with small cells, in the DFT code but with smearing, older PAW data and coarser k-meshes, the spin–orbit part in its multicollinear form, which we trust less, differed from the projected form's by a median of 21%, and had the other sign for 6. In the projected form, second variation came within 10% of self-consistent runs for 56 of the 58 of those that had both."}, "notes": ["The anisotropy is for 0 K, and includes the dipolar energy. We haven't tested the orbital moments against measurements.", "The remaining notes are on the crystal's structure and ground state.", "r²SCAN puts the magnetic metals Cr, Fe and Co too low in energy beside many of their compounds, so one that has been made can seem unstable, most of all where that element is among its competing phases.", "r²SCAN can give a metal moments that are too large, or that the real one lacks, and can choose the wrong order."], "caution": "Some of these results are doubtful; see the notes after them.", "structure": {"cell": {"a": 3.635, "b": 3.903, "c": 3.904}, "sites": [["Hf", "1a", 0, 0, 0], ["Co", "1f", 0.5, 0.5, 0], ["Rh", "1d", 0.5, 0, 0.5], ["Cu", "1g", 0, 0.5, 0.5]], "relaxed_in": "r²SCAN", "starting_structure": "a calculated one from the Alexandria database"}, "values": {"anisotropy_constant_MJ_per_m3": 0.096, "anisotropy_energy_meV_per_magnetic_atom": 0.033, "easy_axis": "a", "hard_axis": "c", "direction_is_clear_of_the_k_point_error": false, "spin_magnetisation_T": 0.18, "orbital_moments_μB": {"spins along a": {"Hf": -0.011, "Co": 0.049, "Rh": 0.011}, "spins along b": {"Hf": -0.013, "Co": 0.066, "Rh": 0.011}}}, "ground_state": {"method": "r²SCAN", "program": "dft", "energy_above_hull_meV_per_atom": 86, "magnetic_order": "ferromagnetic"}, "notes_on_the_results": {"notes": ["Spin–orbit coupling is added to the collinear state by second variation. In r²SCAN the spin moments within atomic spheres are Hf −0.16, Co 1.21, Rh 0.10 μB.", "The easiest direction comes out as a. Spins along b cost 0.0334 meV per magnetic atom more, and along c, the hardest, 0.2202. The barrier between the first two is K = 0.096 MJ/m³, to within about 0.057 from the k-points and how they are summed. K is too near its error, so which direction is easier isn't settled.", "In meV per magnetic atom, the energy along b less that along a is made of +0.0064 from spin–orbit coupling in second variation with smearing, +0.0279 from removing the smearing and −0.0009 from the dipolar fields between the atoms (without a sample's shape). Half the change in each element's spin–orbit energy is Hf +0.3828, Co −0.0971, Rh −0.3069, Cu +0.0034. That splits what two elements cause together equally between them, and would add up to the first part if second order were exact. The shares leave out what removing the smearing adds, so they are at best a rough guide to which element causes the anisotropy.", "Orbital moments are means over a site's atoms, projected on orthogonalised (Löwdin) atomic orbitals, in second variation, and positive where parallel to the atom's spin.", "The anisotropy field 2|K|/M would be 1.37 T and the hardness 1.96, but no field, magnetic hardness or energy product is given as a value, since K's sign isn't settled.", "The elements' parts nearly cancel, so second variation may be far off a self-consistent result.", "The dipolar part is summed over the spin density of the run without spin–orbit coupling. It leaves out each atom's field on itself, taking an atom to be all the points that lie nearest to it.", "In its projected form, r²SCAN sees the spin density only along the direction that is being tested, so a tilt of the spins away from that direction has no exchange field.", "By the DFT code's own check, second variation's spin–orbit part may be off even in sign, through terms of higher order in the coupling or too coarse a k-mesh.", "The finest k-mesh has 18,522 points. The directions' energies are summed on it by tetrahedra, which have no smearing but converge more slowly with the k-mesh. The density, the spin and orbital moments and the elements' shares have a Gaussian smearing of 0.1 eV. The PAW data and the cutoff, of 561 eV, are the defaults of the DFT code."]}, "run_times": {"this_property": ["r²SCAN single point (4 atoms, 686 k-points, spin-polarised): 20 s on 4 vCPUs (Intel Xeon).", "NumPy and SciPy, dipolar sum over the spin density: 2 s on 4 vCPUs (Intel Xeon).", "r²SCAN single point with force-theorem magnetic anisotropy, continued from the converged state, 2 runs (4 atoms, 686 k-points, spin-polarised): 2.2 min (5,488-point k-mesh for the non-self-consistent bands) and 4.9 min (18,522-point k-mesh for the non-self-consistent bands) on 4 vCPUs (Intel Xeon).", "Together these used 30 vCPU-minutes."]}}